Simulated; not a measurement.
{"formula": "LiMn3Ti2O10", "space_group": "P1", "property": "magnetic ground state among collinear orders", "method": {"name": "r²SCAN+U (U = 1.7 eV on Mn and 1.4 eV on Ti)", "program": "dft", "known_error": "On oxides and halides with a U in our tests, it told rightly whether a magnet has a net moment or is an antiferromagnet in 158 of 184, missed measured ordered moments by 0.3 μB on average, and gave an order to 10 of 11 that really have none. Its competing phases and elements may have used any of our builds. Put on one zero, their energies agreed within 0.13 meV per atom in nine of ten, but about one magnetic run in fifty ended in another state."}, "notes": ["The moments are spins alone, and a site's is that within a sphere whose radius is about 0.4 of its atom's shortest bond.", "A label such as Mn1 counts that element's sites, in the structure's order.", "In our tests on oxides, the gap in r²SCAN with a U missed measured ones by 0.5 eV on average, and was about as often too wide as too narrow."], "caution": "Some of these results are doubtful; see the notes after them.", "structure": {"cell": {"a": 4.947, "b": 5.011, "c": 7.866, "alpha": 73.42, "beta": 72.73, "gamma": 83.13}, "sites": [["Li", "1a", 0, 0, 0], ["Mn", "1a", 0.1807, 0.392, 0.5365], ["Mn", "1a", 0.4877, 0.8899, 0.4323], ["Mn", "1a", 0.7959, 0.384, 0.3355], ["Ti", "1a", 0.3795, 0.4188, 0.1114], ["Ti", "1a", 0.5932, 0.3743, 0.7583], ["O", "1a", 0.0279, 0.6013, 0.1293], ["O", "1a", 0.1264, 0.182, 0.3794], ["O", "1a", 0.2982, 0.6234, 0.6455], ["O", "1a", 0.3559, 0.1744, 0.9759], ["O", "1a", 0.4564, 0.6097, 0.3092], ["O", "1a", 0.5213, 0.1653, 0.5577], ["O", "1a", 0.6036, 0.6123, 0.8954], ["O", "1a", 0.6887, 0.1557, 0.2148], ["O", "1a", 0.849, 0.5925, 0.4911], ["O", "1a", 0.9465, 0.1945, 0.7496]], "relaxed_in": "r²SCAN+U (U = 1.7 eV on Mn and 1.4 eV on Ti)", "starting_structure": "a calculated one from the Alexandria database"}, "values": {"magnetic_order": "antiferromagnetic", "kind_of_order_is_decided_in_this_method": false, "net_moment_μB_per_formula_unit": 0.0, "site_moments_μB": {"Mn1": [2.54, -2.54], "Mn2": [3.3, -3.3], "Mn3": [2.56, -2.56], "O3": [0.03, -0.03]}, "list_of_orders": [{"order": "the ground state's order (spins opposed in none of the Mn1–Mn3 pairs at 2.82 Å, all of the Mn1–Mn2 pairs at 2.87 Å, none of the Mn2–Mn3 pairs at 4.11 Å, none of the Mn1–Mn2 pairs at 4.14 Å and all of the Mn1–Mn3 pairs at 5.99 Å)", "energy_meV_per_magnetic_atom": 0.0}, {"order": "parallel spins", "energy_meV_per_magnetic_atom": 0}, {"order": "spins opposed in none of the Mn1–Mn3 pairs at 2.82 Å, all of the Mn1–Mn2 pairs at 2.87 Å, none of the Mn2–Mn3 pairs at 4.11 Å, none of the Mn1–Mn2 pairs at 4.14 Å and none of the Mn1–Mn3 pairs at 5.99 Å", "energy_meV_per_magnetic_atom": 0.0}, {"order": "spins opposed in all of the Mn1–Mn3 pairs at 2.82 Å, all of the Mn1–Mn2 pairs at 2.87 Å, all of the Mn2–Mn3 pairs at 4.11 Å, all of the Mn1–Mn2 pairs at 4.14 Å and none of the Mn1–Mn3 pairs at 5.99 Å", "energy_meV_per_magnetic_atom": 31}]}, "ground_state": {"method": "r²SCAN+U", "program": "dft", "energy_above_hull_meV_per_atom": 78}, "notes_on_the_results": {"notes": ["By their coarse meshes of k-points, the list's energies can be several meV off.", "The magnetic order is undecided, since the lowest states are too close to rank with confidence. One of them has a net moment of 10.0 μB per formula unit, and the values are for another. Spins are parallel out to 2.82 Å, and opposed in all of the Mn2–Mn3 pairs at 2.86 Å and in all of the Mn1–Mn2 pairs at 2.86 Å. The spins form alternating (1 1 −1) layers, 2.7 Å apart. The pairs that O bridges at over 140° are Mn–O–Mn at 4.11 Å (172°) and 4.14 Å (171°), all parallel.", "This is the lowest state found from 32 collinear starts. The list's distances and energies, per Mn, are from rougher runs with fewer k-points, on the structure relaxed from parallel spins. With the two compared states relaxed and with the full k-points, this state lies 0.5 meV per Mn below parallel spins. The gap depends on the order: in r²SCAN+U and on the same k-points, another state, with a net moment of 10.0 μB per formula unit, has a gap that is 0.25 eV narrower. The list leaves out further states, from +0.1 up.", "The electrons with a U may settle in several states, and this is the lowest that a search found in this cell."]}}